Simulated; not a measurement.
{"formula": "PaTe2Br2", "space_group": "C2/m", "property": "electric field gradients and quadrupole couplings", "method": {"name": "r²SCAN+rVV10", "program": "dft", "known_error": "In our tests on 74 crystals, none a known magnet or with a U, 83 quadrupole couplings lay typically 10% from the measured ones, but small ones can be far off, and in four salts with nearly degenerate d orbitals Fe's Mössbauer splittings were mostly 1.6 to 3 times too large."}, "notes": ["The gradients are for atoms at rest. Vzz is the tensor's principal value of largest size. A coupling is the size of eQVzz/h, for the isotope's tabulated quadrupole moment Q (Stone, IAEA, INDC(NDS)-0833, 2021). A site's number counts its element's sites in the structure's order.", "Spin–orbit coupling is left out, which can move the gradients at and beside Pa and Te. In our tests it moved some heavy elements' by next to nothing, and Bi's in Bi₂Se₃ by over half.", "The gradients are those of the magnetic state, whose order, uneven filling of the orbitals or slight distortion can give a site a gradient or an asymmetry that the structure's symmetry forbids. Where it makes a site's atoms differ, the largest is given. An NQR line leaves out the hyperfine field of that order, which would split it.", "The remaining notes are on the crystal's structure and ground state.", "Few compounds of Pa have been made, so a missing competing phase is likelier than usual.", "A partly filled 5f shell has several states in r²SCAN, and a calculation can end in one that is up to 0.1 eV per atom above the lowest, with another gap and another ranking of the magnetic orders. In our tests, r²SCAN's volumes for metals with moments on uranium, plutonium or americium ran from 6% too small to 15% too large.", "The ground state's moments on protactinium are the spins alone, without the orbital moments that spin–orbit coupling brings. The real moments on protactinium, and their order, may be quite different, and in many such metals they vanish.", "DFT can miss strong correlation in the 5f bands of protactinium, so the real states at the Fermi level may be quite different.", "Without a U, r²SCAN+rVV10 can turn an insulating oxide or halide with moments into a metal.", "r²SCAN+rVV10 can give a metal moments that are too large, or that the real one lacks, and can choose the wrong order."], "caution": "Some of these results are doubtful; see the notes after them.", "structure": {"cell": {"a": 7.125, "b": 13.644, "c": 7.298, "beta": 113.29}, "sites": [["Pa", "4g", 0, 0.141, 0], ["Te", "4i", 0.1343, 0, 0.3689], ["Te", "4i", 0.3753, 0, 0.134], ["Br", "8j", 0.2152, 0.2158, 0.7526]], "relaxed_in": "r²SCAN+rVV10", "starting_structure": "a calculated one from the Alexandria database"}, "values": {"sites": {"Pa": {"Vzz_1e21_V_per_m2": null}, "Te1": {"Vzz_1e21_V_per_m2": 55.4, "asymmetry": 0.17}, "Te2": {"Vzz_1e21_V_per_m2": 58.2, "asymmetry": 0.17}, "Br": {"Vzz_1e21_V_per_m2": 10.8, "asymmetry": 0.99, "isotope": "79Br", "quadrupole_coupling_size_MHz": 80.4, "highest_NQR_line_MHz": 46.3}}}, "ground_state": {"method": "r²SCAN+rVV10", "program": "dft", "energy_above_hull_meV_per_atom": 3, "magnetic_order": "antiferromagnetic"}, "notes_on_the_results": {"notes": ["In 10²¹ V/m², Vzz comes out as −8.49 (asymmetry 0.43) at Pa. That isn't given as a value, since the f shell may be partly filled, and this calculation can't be relied on for which of its orbitals are filled.", "By Löwdin's projections, Br's p orbital along the axis of Vzz holds 1.66 electrons, and the two across it 1.78 each on average. These counts move charge from anions to cations, so they compare only between sites with like neighbours, and to about 0.03 electron. In our tests an imbalance of under 0.2 electron followed the gradient poorly.", "At Te1 and Te2, a coarser mesh of k-points may change the gradient by up to a quarter, or by 0.04 × 10²¹ V/m² where it is small.", "Where the asymmetry is near 1, Vzz's sign and axis say little.", "The remaining notes are on the crystal's structure and ground state.", "In its magnetic order, a distortion strains the crystal by up to 0.2% and shifts atoms by up to 0.02 Å, which is averaged out in the structure that is given.", "Spin–orbit coupling takes the ground state's density of states at the Fermi level from 0.39 to 0.48 per eV per atom."]}, "run_times": {"this_property": ["r²SCAN+rVV10 single point with electric field gradients, 2 runs (20 atoms, spin-polarised): 6.9 min (168 k-points) and 9.9 min (336 k-points) on 16 vCPUs (Intel Xeon).", "r²SCAN+rVV10 single point (20 atoms, 160 k-points, spin-polarised): 6.3 min on 16 vCPUs (Intel Xeon).", "Together these used 6.2 vCPU-hours."]}}